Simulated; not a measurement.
{"formula": "Ba2N2S", "space_group": "C2/c", "property": "refractive index and optical absorption", "method": {"name": "r²SCAN+rVV10 by independent particles, moved to HSE06's gap, without excitons, local fields, phonons or spin–orbit coupling", "program": "dft", "known_error": "We have no test on magnets, and in our tests on 54 other crystals with direct gaps over 1.2 eV, it missed the refractive index measured below the gap by 3% on average."}, "notes": ["The onsets share the error of HSE06's gap. We have no test on such magnets, and in our tests on 44 magnetic insulators of 3d metals HSE06 missed the measured gap by 0.7 eV on average.", "The remaining notes are on the crystal's structure and ground state.", "r²SCAN+rVV10 can choose the wrong magnetic order, or give one to a crystal that really has none."], "caution": "Some of these results are doubtful; see the notes after them.", "values": {"refractive_index_at_long_wavelengths": 2.53, "electronic_permittivity": 6.49, "refractive_index_at_589_nm": 3.09, "refractive_index_at_589_nm_by_polarisation": {"at 6° from b": 3.91, "nearly perpendicular to the ab plane": 2.68, "at 5° from a": 2.69}, "birefringence_at_long_wavelengths": 0.73, "birefringence_at_589_nm": 1.225, "abbe_number": null, "onset_of_direct_absorption_at_1_per_μm_eV": 1.51, "onset_above_band_gap_eV": 0.23, "onset_of_direct_absorption_at_10_per_μm_eV": 1.83, "direct_absorption_at_589_nm_per_μm": 39, "efficiency_of_an_ideal_solar_cell_0.5_μm_thick_by_direct_absorption_percent": 25.9}, "structure": {"cell": {"a": 14.892, "b": 4.409, "c": 7.55, "beta": 102.65}, "sites": [["Ba", "8f", 0.129, 0.2136, 0.137], ["N", "8f", 0.2275, 0.3522, 0.5248], ["S", "4e", 0, 0.7184, 0.25]], "relaxed_in": "r²SCAN+rVV10", "starting_structure": "a calculated one from the Alexandria database"}, "ground_state": {"method": "r²SCAN+rVV10", "program": "dft", "energy_above_hull_meV_per_atom": 32, "magnetic_order": "antiferromagnetic"}, "notes_on_the_results": {"notes": ["Every transition is moved up by 0.78 eV, which makes the least direct gap 1.49 eV, as in HSE06. The band gap in HSE06 is 1.28 eV, and without phonons nothing is absorbed between the two.", "The transition across r²SCAN+rVV10's least direct gap is weak: its Kane energy 2|p|²/m is 0.05 eV, as a mean over polarisations. The first transition at that point whose mean Kane energy is 1 eV or more lies 0.57 eV higher.", "Some polarisation reaches 1 per μm at 1.49 eV, and at 1.62 eV all of them do, a spread of 0.13 eV. The first polarisation lies at 35° from c and the last perpendicular to the bc plane, 84° apart.", "Up to 8 eV, the mean ε₂, smoothed by 0.1 eV, has peaks of 12 at 2.1 eV, 5.2 at 3.6 eV and 4.8 at 7.4 eV.", "Light of 589 nm lies above the direct gap, so the index there is the real part of a complex one, which we haven't tested and which can change fast with the wavelength. The mean index doesn't rise from 656 nm to 486, where it is 3.41 and 1.76, so it has no Abbe number.", "The mean indices, the absorption, its onsets and the efficiency are from n and k averaged over the three principal polarisations, whose permittivities are the eigenvalues of the complex tensor. The electronic permittivity is the mean of those eigenvalues in the static limit, and so needn't be the mean index squared. At 589 nm the three polarisations have indices of 2.67, 2.67 and 3.93, and coefficients 4πk/λ of 14, 19 and 84 per μm. The principal polarisations aren't all linear here, so their indices differ from those of linear ones, which give the birefringence. The onsets that are given for single polarisations are for linear ones, which needn't be these. Where the polarisations differ much, a real film or powder can be far from their mean, depending on its grains' size and orientation. Strong transitions at lower photon energies push at least one polarisation's ε₁ near or below zero there. Local fields and those transitions' lifetimes would move and weaken that resonance, so the values at this wavelength are only rough.", "Sunlight (AM1.5G) offers 36.3 mA/cm² above the band gap of 1.28 eV, of which a film 500 nm thick on a mirror, with no reflection at its front, absorbs 28.8 by direct transitions. With only the radiative loss of a perfect absorber with that gap, a film's efficiency would be 25.9%. That is as uncertain as the absorption near the edge.", "The shift exceeds the gap that it corrects, so the strength of the absorption near the edge is uncertain. Where that absorption is strong, the index is uncertain too, even at long wavelengths. In a magnet one shift for all transitions is crude, and those within an ion's own shell, which colour many such crystals, are missing. Its magnetic order, with its orbitals, has less symmetry than the given structure, and so adds to any difference between polarisations. Domains, or warmth, would average that part out. Local fields, which are strong in a molecule or a molecular ion, would lower the index most along its bonds, and can halve the birefringence.", "The remaining notes are on the crystal's structure and ground state.", "In its magnetic order, a distortion shifts atoms by up to 0.01 Å, which is averaged out in the structure that is given.", "Where a spin is spread over several atoms, as here, the gap in r²SCAN+rVV10 was typically about half of HSE06's in our tests."]}, "run_times": {"this_property": ["HSE06 single point with band energies (20 atoms, 18 k-points, bands at 8 k-points, spin-polarised): 84 s on 16 vCPUs (AMD EPYC).", "r²SCAN+rVV10 single point with independent-particle optics (20 atoms, 96 k-points, 48-point k-mesh for the optics, 201 bands, k·p interpolation between the k-points, spin-polarised): 2.3 min on 16 vCPUs (AMD EPYC).", "r²SCAN+rVV10 single point with independent-particle optics (20 atoms, 96 k-points, 1 k-point for the optics, 70 empty bands, spin-polarised): 2.1 min on 16 vCPUs (AMD EPYC).", "Together these used 92 vCPU-minutes."]}}